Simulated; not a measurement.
{"formula": "BaMo3Se3", "space_group": "P6_3/m", "property": "pair of antisites", "of": {"defect": "Ba and Mo on each other's sites", "ends_as": "another defect, in which an exchanged atom lies far from the site that it was given", "charge": 0}, "method": {"name": "r²SCAN supercell, relaxed in a fixed cell", "program": "dft", "known_error": "It wasn't checked against measurement; in our tests larger cells changed it by up to 0.52 eV, and may change it by more where the two atoms aren't neighbours or leave their sites."}, "notes": ["Two nearby atoms of unlike elements, from among Ba and Mo, were exchanged in a supercell of 56 atoms that repeats every 10.1 Å, and all atoms were relaxed in the fixed cell."], "caution": "Some of these results are doubtful; see the notes after them.", "structure": {"cell": {"a": 9.037, "c": 4.498}, "sites": [["Ba", "2c", "1/3", "2/3", 0.25], ["Mo", "6h", 0.0351, 0.183, 0.25], ["Se", "6h", 0.3724, 0.3009, 0.25]], "relaxed_in": "r²SCAN", "starting_structure": "a calculated one from the Materials Project"}, "values": {"energy_to_exchange_two_nearby_atoms_eV": 7.47}, "ground_state": {"method": "r²SCAN", "program": "dft", "energy_above_hull_meV_per_atom": 61, "magnetic_order": "none"}, "notes_on_the_results": {"notes": ["The cheapest pair that stays exchanged is Ba–Mo (4.75 Å), whose exchange takes 7.47 eV.", "The exchanged Mo ends 2.4 Å and the exchanged Ba ends 1.4 Å from the site that it was given, so the energy is that of what the swap turns into, and not of a plain pair of antisites. The distances that shorten by 0.4 Å or more, to under 3.6 Å, are 1 Mo–Mo from 4.75 to 2.30 Å, 1 Mo–Se from 3.50 to 2.47 Å, 1 Mo–Mo from 3.82 to 2.82 Å, 1 Ba–Se from 4.58 to 3.17 Å, 1 Mo–Se from 3.38 to 2.63 Å, 1 Mo–Se from 3.38 to 2.74 Å and 1 more, which may include new bonds. In all, 1 Mo, 1 Ba and 2 Se move by 0.6 to 2.4 Å.", "The exchanged atoms' moments: Mo +0.9 μB, against +0.0 on its own site. Each is counted in a sphere whose size follows the atom's shortest bond, so part of a change can come from that. It has a moment of 1.02 μB.", "One Mo lies 6.9 Å away, about as far as the supercell reaches, yet its bond to one Mo, which is 4.5 Å from the defect, goes from 2.71 to 2.61 Å. So the distortion may be that of the defect and its copies together, and a lone one's may differ. A learned potential (PET-OMat) gave DFT its first guess. It also pushed the atoms around this pair to look for other minima, and the lowest that it reached in that way led DFT to a higher form. Also relaxed: Ba–Mo (4.75 Å) from a pushed guess, 0.03 eV higher. Ba–Mo (3.82 Å) doesn't count, since on relaxing one of the two atoms goes back to its own site. But the exchange of Ba–Mo (3.82 Å) then leaves another defect, with an atom of Mo 1.9 Å from the nearest Mo site. That takes only about 3.6 eV, on the relaxation's k-points and with no further check, so the crystal may disorder more easily than its swap suggests."]}, "run_times": {"this_property": ["The learned potential PET-OMat, relaxations of a supercell with an antisite pair, 2 runs (56 atoms, 1 defect position): 38 to 41 s each on 16 vCPUs.", "r²SCAN relaxation in a fixed cell, 7 runs (56 atoms, 18 k-points): from 92 s (11 steps) to 12 min (27 steps) on 16 vCPUs, summing to 42 min.", "r²SCAN single point, 5 runs (56 atoms, spin-polarised): from 2.6 min (18 k-points) to 27 min (140 k-points) on 16 vCPUs, summing to 66 min.", "r²SCAN single point, 2 runs (14 atoms): 17 s (72 k-points) and 2.1 min (560 k-points) on 4 vCPUs.", "Together these used 29 vCPU-hours.", "Its runs, timed or not, include those on the perfect crystal."]}}